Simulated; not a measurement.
{"formula": "BaRh2Sn2", "space_group": "I4/mmm", "property": "orbital make-up of the electronic states", "method": {"name": "r²SCAN, with Löwdin's projections of the states", "program": "our DFT code", "known_error": "In our tests on 61 crystals, our DFT code and VASP agreed within 0.05 eV on a centre and 1 point on a share nine times in ten, but another choice of orbitals often changes a share by 10 to 60% of itself, and typically moves a centre by 0.1 eV, or by 0.3 for an early metal's d and 0.7 for a metal's p."}, "notes": ["Our DFT code projects the states on free atoms' orbitals, made orthogonal by Löwdin's method, and our own script averages over energy, so counts and shares are approximate.", "A shell's centre is the mean energy of the middle 80% of its filled states, over all its element's atoms, and its marks are the means around their 10% and 90% points. Its count includes its share of the bonds, so a formally empty shell has one too.", "Energies are from the Fermi level, and states are counted down to −12 eV, or −17 for Ba 5p, Sn 5s and Sn 5p. A shell may have gaps between its marks, so its centre is a mean and needn't be a level. Weight in a distant band can pull a mark far out, and the centre too.", "Densities of states are of both spins, and are converged to about 5%, except beside narrow peaks and in dips. Those at the Fermi level are averaged over about 0.1 eV, so beside a steep edge they take in its tail.", "The rest of the states lies in shells that aren't named, such as most elements' outer s, or in no orbital, as between the atoms. Most metals' empty p shells aren't projected on, so their neighbours' counts and shares take in part of that weight.", "The empty d shell of Ba is projected on for the shares, and not for the counts.", "The d shell of Ba is wide enough to take in part of the neighbours' states, so its weight at the Fermi level can be too high.", "These states are calculated without spin–orbit coupling, which would split Ba 5p and Sn 5p."], "structure": {"cell": {"a": 4.492, "c": 12.04}, "sites": [["Ba", "2a", 0, 0, 0], ["Rh", "4d", 0, 0.5, 0.25], ["Sn", "4e", 0, 0, 0.3603]], "relaxed_in": "r²SCAN", "starting_structure": "a calculated one from the Open Quantum Materials Database"}, "values": {"filled_shells": {"Ba 5p": {"electrons_per_atom": 6.0, "centre_eV": -13.81, "lower_mark_eV": -14.0, "upper_mark_eV": -13.2}, "Rh 4d": {"electrons_per_atom": 8.5, "centre_eV": -2.53, "lower_mark_eV": -4.0, "upper_mark_eV": -1.4}, "Sn 5s": {"electrons_per_atom": 1.5, "centre_eV": -7.75, "lower_mark_eV": -8.8, "upper_mark_eV": -3.5}, "Sn 5p": {"electrons_per_atom": 2.9, "centre_eV": -2.93, "lower_mark_eV": -5.1, "upper_mark_eV": -0.8}}, "states_at_the_fermi_level_per_eV_per_atom": 0.34, "mean_states_per_eV_per_atom_in_ranges_from_the_fermi_level": {"−1.5 to 0 eV": 0.44, "−0.3 to 0 eV": 0.29, "0 to 0.3 eV": 0.72, "0 to 1.5 eV": 0.63}, "shares_at_the_fermi_level_percent": {"Rh 4d": 38, "Sn 5p": 34, "Ba 5d": 16, "Sn 5s": 4, "the rest": 8}, "states_at_the_fermi_level_per_eV_per_atom_of_its_element": {"Ba 5d": 0.27, "Rh 4d": 0.32, "Sn 5s": 0.032, "Sn 5p": 0.28}}, "ground_state": {"method": "r²SCAN", "program": "our DFT code", "energy_above_hull_meV_per_atom": 0, "magnetic_order": "none"}, "notes_on_the_results": {"notes": ["Within 1.5 eV of the Fermi level the density of states, per eV and atom and averaged over about 0.1 eV, is highest (1.13) at the lower end of that range. Within 1.5 eV of the Fermi level it is lowest (0.29) at −0.20 eV."]}, "run_times": {"this_property": ["Our DFT code, r²SCAN single point with density of states, 2 runs (5 atoms, 9×9×9 k-mesh, 16×16×16 k-mesh for the density of states): 14 to 16 s each on 16 vCPUs (AMD EPYC).", "Of these, the runs added for the analysis of the shells (methods run: r²SCAN) used 4.3 vCPU-minutes.", "Of these, the runs added for the analysis of the Fermi level (methods run: r²SCAN) used 3.7 vCPU-minutes.", "A calculation may also rest on runs that weren't added for it."]}}